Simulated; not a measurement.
{"formula": "LiCeCd6", "space_group": "P4/mmm", "property": "relaxed structure and formation energy", "method": {"name": "r²SCAN", "program": "dft", "known_error": "On alloys and other crystals with few anions or none in our tests, it missed measured formation enthalpies by 0.05 eV per atom and volumes by 1.5% on average. Its competing phases and elements may have used any of our builds. Put on one zero, their energies agreed within 0.13 meV per atom in nine of ten, but about one magnetic run in fifty ended in another state."}, "notes": ["A learned potential took the relaxation's first steps, and DFT finished it. No distortion of lower symmetry was looked for, except any that an order of spins or orbitals brings, so the crystal may be unstable against one.", "The hull is built from a list of measured and predicted phases of these elements, in the same method. Most of those were relaxed by a learned potential and then loosely by DFT, which in a few left the potential's cell as it was.", "The states at the Fermi level are averaged over about 0.1 eV.", "A label such as Cd1 counts that element's sites, in the structure's order.", "The formation energy is relative to bcc Li, fcc Ce and hcp Cd.", "Our list of phases has no other structure of this formula, so none was compared.", "r²SCAN leaves the 4f electron of trivalent Ce at the Fermi level, which can make an insulator a metal. A partly filled 4f shell has several states in r²SCAN, and a calculation can end in one that is up to 0.1 eV per atom above the lowest.", "r²SCAN can give a metal moments that are too large, or that the real one lacks, and can choose the wrong order.", "The moment on Ce is the spin alone, without the orbital moment, which opposes the spin and is usually larger."], "values": {"formation_energy_eV_per_atom": -0.232, "energy_above_hull_meV_per_atom": 25, "cohesive_energy_eV_per_atom": 1.73, "band_gap_eV": 0.0, "states_at_fermi_level_per_eV_per_atom": 0.37, "unenhanced_sommerfeld_coefficient_mJ_per_K2_per_mol_of_atoms": 0.87, "density_g_per_cm3": 7.61, "volume_Å3_per_atom": 22.41, "magnetic_order": "antiferromagnetic", "kind_of_order_is_decided_in_this_method": true, "net_moment_μB_per_formula_unit": 0.0, "dimensions_of_bonding": 3, "is_polar": false, "nearest_neighbours_Å": {"Cd–Cd": 2.96, "Li–Cd": 2.96, "Ce–Cd": 3.21}, "neighbours": {"Li": "12 Cd (8 at 2.96 and 4 at 3.44 Å)", "Ce": "12 Cd (8 at 3.21 and 4 at 3.44 Å)", "Cd1": "8 Cd at 3.21 Å and 4 Ce at 3.44 Å", "Cd2": "8 Cd at 2.96 Å and 4 Li at 3.44 Å", "Cd3": "2 Li at 2.96 Å, 9 Cd at 2.96 to 3.44 Å and 2 Ce at 3.21 Å"}, "lowest_mixture_of_other_formulas": [{"formula": "CeCd4", "space_group": "Fm-3m", "share_of_atoms": 0.566, "formation_energy_eV_per_atom": -0.28, "structure_is_by_analogy": true}, {"formula": "Li3Cd4", "space_group": "C2/m", "share_of_atoms": 0.292, "formation_energy_eV_per_atom": -0.25, "structure_is_by_analogy": true}, {"formula": "CeCd11", "space_group": "Pm-3m", "share_of_atoms": 0.143, "formation_energy_eV_per_atom": -0.183, "structure_is_from": "the Materials Project"}], "energy_above_that_mixture_meV_per_atom": 25}, "structure": {"cell": {"a": 4.867, "c": 7.567}, "sites": [["Li", "1a", 0, 0, 0], ["Ce", "1d", 0.5, 0.5, 0.5], ["Cd", "1b", 0, 0, 0.5], ["Cd", "1c", 0.5, 0.5, 0], ["Cd", "4i", 0, 0.5, 0.2227]], "relaxed_in": "r²SCAN", "before_relaxation": {"source": "a calculated one from the Open Quantum Materials Database", "space_group": "P4/mmm", "cell": {"a": 4.973, "c": 7.333}, "sites": [["Li", "1a", 0, 0, 0], ["Ce", "1d", 0.5, 0.5, 0.5], ["Cd", "1b", 0, 0, 0.5], ["Cd", "1c", 0.5, 0.5, 0], ["Cd", "4i", 0, 0.5, 0.2223]]}}, "notes_on_the_results": {"notes": ["The relaxed crystal is itself among the listed phases, one from OQMD."]}, "run_times": {"relaxation_and_ground_state": ["The learned potential PET-MAD, first guess at the structure, which DFT may not use (8 atoms): 20 s on 4 vCPUs (Intel Xeon).", "r²SCAN single point, 14 runs: from 5 s (8 atoms, 75 k-points, spin-polarised) to 94 s (16 atoms, 245 k-points, spin-polarised) on 4 vCPUs, summing to 7.0 min.", "r²SCAN relaxation (8 atoms, 216 k-points, spin-polarised, 5 steps): 30 s on 4 vCPUs (Intel Xeon 6975P-C).", "r²SCAN single point with band energies (16 atoms, 245 k-points, bands at 70 k-points, spin-polarised): 2.4 min on 4 vCPUs (Intel Xeon 6975P-C).", "Together these used 41 vCPU-minutes."]}}